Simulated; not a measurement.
{"film": "Mo", "face": "Mo(110)", "precursor": "MoCp(CO)2(NO)", "co_reactants": ["H2O"], "abbreviations": {"CpH": "cyclopentadiene, C5H6", "Cp": "cyclopentadienyl, C5H5"}, "about": "A calculated cycle of thermal atomic layer deposition (ALD), in growth on one face of the film itself, so it says nothing of nucleation on another material. Its values are calculated, and use a measurement only where they say so. The precursor and the process may never have been tried, and volatility wasn't calculated. * marks an adsorbed species, (g) a gas and (s) a solid. Formulas show which atoms are joined, and no multiple bonds.", "caveat": "In rev-vdW-DF2's tests of this slab with Cl, CO and an adatom, a finer k-mesh than the energies' moved an energy of adsorption by up to 0.03 eV (1.5%), a wider cell (where the site was the same) by 0.02 eV (0.8%), and more held layers by 0.02 eV (0.9%), where the percentages are of those energies' mean size. ", "series": ["Thermal ALD on Mo(110) with H2O, in which the metal's precursor changes", "Thermal ALD on Mo(110) from MoCp(CO)2(NO), in which the co-reactant changes", "Thermal ALD from MoCp(CO)2(NO) and H2O, in which the film or its face changes"], "conditions": "MoCp(CO)2(NO) at 10 Pa for 2 s, then H2O at 100 Pa for 10 s, each followed by 5 s in vacuum.", "method": {"slab": "The slab was cut from the crystal at rev-vdW-DF2's lattice (a = 3.149 Å), and is 6.7 Å thick, with its lowest 50% of atoms held.", "dft": "Plane-wave PAW DFT in our DFT code. Each adsorbed fragment and each step was calculated alone on a slab about 11 to 14 Å wide. Learned potentials proposed poses and paths, and rev-vdW-DF2 gave the structures and the adsorbates' harmonic vibrations. r²SCAN+rVV10, optB88-vdW and RPBE are single points on those. optB88-vdW is close kin to rev-vdW-DF2, so their agreement shows little. RPBE has no dispersion, and can leave a molecule unbound on those structures, which acts as a false barrier to its landing, so its kinetics means little for bulky precursors.", "network": "The steps were listed by rule: the loss of each ligand, the scissions of small fragments, chosen transfers of H and of ligands, and the ways to volatile products. A step outside that list may be faster. A metal complex or silane that any of our cycles doses is taken only in the pose in which it lands, even where a step makes it on the face. Some have a form that is lower by 0.2 to about 2 eV, so such a step can be far too slow. A larger ligand breaks down only by the one or two routes that a rough search with the learned potential PET-MAD found easiest, and takes H in one order. That choice matters: for one Ru precursor, adding other cycles' carbon fragments cut the growth 7 to 600 times, and the precursor's own deposition thousands of times.", "rates": "Harmonic transition-state theory, on the adsorbates' own modes less a saddle's lowest, with those under 50 cm⁻¹ raised to that, and ideal gases with their full entropy. There's no tunnelling, and equivalent paths count once. Diffusion and a molecule's landing in its adsorbed state are assumed to have no barrier. An atom joins or leaves a solid, with no barrier, as a bare adatom. On a flat face a lone one usually lies well above the solid, so the last ligand may leave more easily at a real step or island. A metal atom can also do so with one of the face's O, as at a kink, and in a further run with one halogen. Either can give etching, which may or may not be real. Where DFT's layers of a compound film's own elements, or of Al or Zn, gather into islands, atoms also pass straight between those and the solids, which can speed etching as well as growth, though a step's values are a lone adatom's. Other atoms first have to leave theirs.", "simulation": "Our own mean-field rate equations, with 15 sites a nm² and nothing fitted to measurements, ran from the clean face for up to 100 cycles. Residues can go on building up for thousands, so even a growth that isn't marked as still changing may later fall, or stop. By-products never return, one with a metal, Si or B but no C or H leaves no faster than its vapour pressure in that functional allows (where it isn't also a reactant, and the calculated solids and 100 Pa of O2 can make it up; RPBE's is often many powers of ten above the others', and can give false etching), and the face keeps its structure. In a cycle, residues stay on top and block the face, and a solid that their chemical potentials favour is only noted. The precursor was also run by itself, on the steps that all its cycles on this face share, and once more with its metal's carbides, nitrides, oxides and phosphides free to grow and one atomic layer of the film within reach. Any carbon of its own can also become graphite, with no barrier, in a third such run, and in no other. In those three its own O, and its N except on a nitride, are crowded as its other fragments are. No other solid has a surface of its own, so the model can miss the growth of an oxide that ends a real window. The cycles ended sooner only where they repeated exactly, or were very slow to integrate. Any others are marked as still changing if their deposit varied by over 5% plus 0.005 atoms a nm² in the last 30, unless they swing. A swing's mean can depend on the time steps. Bare foreign adatoms that are under 1e-20 a site name no solid, unless the face also holds islands of them, or bare carbon chains.", "crowding": "A fragment's binding weakens as in DFT's layers of it, or of one with the same two or more atoms other than H, and steeply beyond the densest, which a small cell can make too sharp for a large ligand. Any other, and NH3, is raised by the layer's spreading pressure times its van der Waals footprint, and if it's volatile by at most its binding. Any attraction in DFT's layers is left out, unless single atoms gather into islands. A gas with a calculated vapour pressure counts as volatile above 1e-4 Pa, a sharp switch that can itself start or stop the growth. Only this cycle's own layers lend their curves, so another cycle on this face may crowd the same fragment differently. A molecule that may lie on top of the layer takes almost no room, so one that evaporates slowly can pile up past a layer. A metal complex's saddle is raised as its reactants are, and any other by the mean of its two sides. There are no hydrogen bonds between unlike species, so NH3 and H2O are hindered too much. In 5678 of our rev-vdW-DF2 calculations of a fragment or a saddle in a layer of another, made after this rule was chosen, the mean rise was 0.52 eV, and 0.80 eV by this rule, whose mean error was 0.50 eV (77% of the rises' mean size). 40% of those layers were of O, CO, Cl or F, and 75% on pure metals. A full layer can jam, since a step's products need their whole size in it, which can give a false lack of growth. Growth can be very sensitive to those sizes: making one residue 7% smaller cut one cycle's a hundredfold, and giving fragments that differ only in H their own sizes, in place of one, moved some onsets by over 200 K, in several functionals alike. The model also assumes that H crowds only H, that bare metal atoms crowd only each other, that a co-reactant's own O, N, halogen, Si, B, Al or Zn species crowd only each other (but for O beside a halide or oxide precursor), and that all the rest crowd each other. In DFT's layers those groups do crowd each other. The assumption stands in for a real layer's defects and for reactions on top of it, so the groups' amounts can add up to more than a real face holds. One further run has a single group. Where a layer was calculated in two cells, and its lone fragment binds more strongly in the wider one than in the narrower, that gain is left out, as is any smaller repulsion."}, "checks_against_measurements": ["This model missed our pass mark against published processes (70% of each outcome right, and temperatures within 50 K, better than guessing their median and 75% in order). So did an earlier version, whose cases guided its changes. It ran at its own doses, on flat faces, and is fitted to no case, but wasn't built blind to any. Growth counted, self-limited or not, at any temperature that the paper tried, unless one foreign solid stayed favoured. The figures are rev-vdW-DF2's. Its new cases are too few for a pass. Of 6 processes that grew the metal, it grew it in 3, but all of those are just old cases with one more dose. In 6 that grew an oxide or a nitride, it grew no metal, but nothing else either. For 7 precursors, its temperatures of decomposition were a mean 219 K from the published ones (42% of the absolute temperature; +162 K with its sign), or 120 K (23%; +40 K) if their carbon can become graphite, against 85 K for guessing their median. Many of the published ones are only upper bounds, and one is disputed. On the old cases, which are no test of the changes, it grew the metal in 19 of the 24 that did (RPBE in 4, and rev-vdW-DF2 in 2 if every adsorbate crowds every other), and wrongly in 3 of the 11 that didn't. It was off by 78 K (16%; +58 K) in 18 lowest reported temperatures of growth, against 47 K for guessing, and by 267 K (50%; +255 K) in 8 of decomposition, or 126 K (24%; +37 K) with graphite, against 86 K. Temperatures outside 50 to 650 °C count as those ends, and without graphite 9 of the 15 precursors didn't decompose below 650 °C. Most of the processes that grew the metal burn the ligands of Ru, Rh or Ir, and none confirms the model's growth from a chloride, or of a silicide or an aluminide.", "Against the tabulated enthalpies of 26 whole reactions of 12 precursors (halides, carbonyls and RuO₄), for each molecule of precursor, the mean absolute error was 1.57 eV (47% of the mean size) in rev-vdW-DF2, 1.59 (47%) in r²SCAN+rVV10, 1.94 (57%) in optB88-vdW and 1.76 (52%) in RPBE. Every one was too far uphill in every method, so the methods' spread doesn't show this error. VASP repeated three of them in all but RPBE, and was a further 0.05 to 0.36 eV uphill (2% to 13% of the error). In rev-vdW-DF2, 93 differences between them of over 0.3 eV (5.1 on average) were 15% off, and 95% had the right sign. So rev-vdW-DF2 missed our pass mark (0.5 eV and 15%). For 3 that burn two precursors' ligands, the mean absolute error was 5.53 eV (8.9% of the mean size) in rev-vdW-DF2, 4.46 (7.1%) in r²SCAN+rVV10, 5.67 (9.1%) in optB88-vdW and 4.88 (7.8%) in RPBE. So rev-vdW-DF2 missed our pass mark (the same).", "Against 15 barriers of small molecules on Ru, Rh, Ir and NiAl, derived from measurements (three are those of functionals that match molecular beams, one of them RPBE), the mean absolute error was 0.41 eV (46% of the mean size) in rev-vdW-DF2, 0.50 (55%) in r²SCAN+rVV10, 0.35 (39%) in optB88-vdW and 0.16 (18%) in RPBE. On average rev-vdW-DF2 put the 7 from the gas 0.56 eV (77%) too low, the 5 splittings on the surface 0.29 eV (31%) too low and the 3 recombinations 0.28 eV (22%) too high. In rev-vdW-DF2, 29 differences between them of over 0.2 eV (0.87 on average) were 58% off, and 86% had the right sign. So rev-vdW-DF2 missed our pass mark (0.2 eV and 25%, with differences under 50% off and 85% right in sign). RPBE met it. Trends between faces are barely tested. No measured case had a halogen, a precursor or a large ligand, or was on Mo or a silicide.", "Against 9 binding energies of H, O and small molecules on Ru, Rh and Ir, derived from measurements, the mean absolute error was 0.33 eV (29% of the mean size) in rev-vdW-DF2, 0.49 (43%) in r²SCAN+rVV10, 0.33 (29%) in optB88-vdW and 0.29 (25%) in RPBE. In rev-vdW-DF2, all of them were too strong. RPBE's error is mostly that of NH₃ and two alkanes, which it binds too weakly or not at all. In rev-vdW-DF2, 7 differences between them of over 0.2 eV (0.61 on average) were 25% off, and 100% had the right sign. So rev-vdW-DF2 missed our pass mark (0.2 eV and 25%, with differences under 50% off and 85% right in sign). Trends between faces are barely tested. No measured case had a halogen, a precursor or a large ligand, or was on Mo or a compound."], "this_network": {"fragments": 87, "steps": {"with a saddle": 122, "with no saddle on their lowest proposed path": 4, "with an estimated top": 7}, "layers": 18}, "how_steps_are_given": "Each functional's list is the reaction energy and the barrier (electronic, in eV), and log10 of the rate constant per second at 200, 300 and 400 °C. All are for the bare face, and count from reactants that lie apart, so crowding changes them. A rate is the constant times each reactant's coverage, and a landing's is for one site at its dose's pressure. The bonds and the prefactor are rev-vdW-DF2's, and the prefactor goes with the electronic barrier at 300 °C. The lists of fastest steps rank only scissions, chosen transfers and desorption, and not additions or most other reverse steps, which may be faster.", "cycle": {"simulation": "rev-vdW-DF2's at 400 °C", "outcome": "self-limited growth, with solid MoC favoured", "its last cycle's balance for each Mo atom, to two figures, without traces but with side reactions, which an endless supply of gas can make huge": "MoCp(CO)2(NO)(g) + 4.2 H2O(g) → Mo(s) + 0.28 CO2(g) + 6.7 CO(g) + 6.7 H2(g) + 0.49 N2(g)", "route": "One closed route along that cycle's net flows, for one unit of Mo. Others run beside it, so its net reaction needn't be the balance.", "net": {"reaction": "MoCp(CO)2(NO)(g) + 4 H2O(g) → Mo(s) + 7 CO(g) + 13/2 H2(g) + 1/2 N2(g)", "electronic energy, and free energy at 200, 300 and 400 °C with each gas at 1 bar, in eV": {"rev-vdW-DF2": [8.33, 0.9, -0.32, -1.55], "r²SCAN+rVV10": [9.05, 1.62, 0.4, -0.83], "optB88-vdW": [7.77, 0.35, -0.87, -2.1], "RPBE": [7.34, -0.09, -1.31, -2.54]}, "agreement": "The functionals disagree on the sign at 300 °C, where they differ by up to 1.71 eV, or 236% of its mean size.", "by_other_methods": {"about": "Enthalpy at 298 K, partly from measurement. The gases and the solid's free atoms are in each method, in Gaussians, with rev-vdW-DF2's vibrations. The atoms condense by their elements' measured enthalpies of sublimation (CRC Handbook, 2000), and a compound forms from its elements in rev-vdW-DF2. It has no spin–orbit coupling, whose lowering of a heavy atom would put deposition further downhill. No rate or simulation uses it. Against the tabulated enthalpies of 12 reductions of gaseous halides and oxides by H₂, the mean absolute error was 0.46 eV (20% of the mean size) in ωB97M-V, 0.55 (23%) in ωB97M(2) and 0.35 (15%) in CCSD(T). So ωB97M-V missed our pass mark (0.5 eV and 15%). On the 26 reactions by which the slabs' methods were checked, the mean absolute error was 0.72 eV (21% of the mean size) in ωB97M-V, 0.85 (25%) in ωB97M(2) and 0.32 (9.4%) in CCSD(T). On the 3 that burn ligands, the mean absolute error was 1.68 eV (2.7% of the mean size) in ωB97M-V, 1.68 (2.7%) in ωB97M(2) and 0.32 (2.1%) in CCSD(T) (on the 1 that gave a value). No scored case had Rh or Ir.", "enthalpy_at_25_°C_eV": {"CCSD(T)": 4.13, "ωB97M-V": 3.7, "ωB97M(2)": 4.63}}}, "doses": [{"dose": "MoCp(CO)2(NO)", "sum": "MoCp(CO)2(NO)(g) + N* → MoCpN(CO)* + CO(g) + 1/2 N2(g) + O*", "steps": [{"step": "MoCp(CO)2(NO)(g) → MoCp(CO)2(NO)*", "rev-vdW-DF2": [-6.14, 0.0, 3.7, 3.7, 3.6], "r²SCAN+rVV10": [-6.77, 0.0, 3.7, 3.7, 3.6], "optB88-vdW": [-5.96, 0.0, 3.7, 3.7, 3.6], "RPBE": [-3.51, 0.0, 3.7, 3.7, 3.6]}, {"step": "MoCp(CO)2(NO)* → MoCpN(CO)2* + O*, with no saddle by assumption", "note": "Many starts of MoCp(CO)2(NO)* fell apart as they relaxed on the learned potential PET-MAD, so the simulation lets it split and rejoin with no saddle, beside any path that has one. DFT didn't test that.", "reaction_energy_eV": {"rev-vdW-DF2": -3.84, "r²SCAN+rVV10": -4.08, "optB88-vdW": -3.86, "RPBE": -3.71}}, {"step": "MoCpN(CO)2* → MoCpN(CO)* + CO*", "rev-vdW-DF2": [0.58, 1.05, 2.3, 4.2, 5.6], "r²SCAN+rVV10": [0.51, 1.08, 2.0, 4.0, 5.4], "optB88-vdW": [0.52, 1.01, 2.7, 4.6, 5.9], "RPBE": [0.33, 0.98, 3.0, 4.9, 6.1], "bonds_at_the_saddle": "Mo–C 2.70 Å", "log10_prefactor": 13.5}, {"step": "CO* → CO(g)", "rev-vdW-DF2": [1.97, 1.97, -4.7, -1.1, 1.4], "r²SCAN+rVV10": [2.17, 2.17, -6.7, -2.8, -0.1], "optB88-vdW": [1.91, 1.91, -4.0, -0.5, 1.8], "RPBE": [1.45, 1.45, 0.9, 3.5, 5.3], "log10_prefactor": 16.2}, {"step": "2 N* → N2*", "times": "1/2", "rev-vdW-DF2": [1.97, 2.59, -13.7, -8.9, -5.6], "r²SCAN+rVV10": [2.1, 2.78, -15.8, -10.7, -7.0], "optB88-vdW": [2.07, 2.63, -14.1, -9.3, -5.8], "RPBE": [2.01, 2.6, -13.8, -9.0, -5.6], "bonds_at_the_saddle": "N–N 1.82 Å", "log10_prefactor": 13.8}, {"step": "N2* → N2(g)", "times": "1/2", "rev-vdW-DF2": [1.61, 1.61, -0.6, 2.4, 4.4], "r²SCAN+rVV10": [1.8, 1.8, -2.6, 0.7, 3.0], "optB88-vdW": [1.5, 1.5, 0.6, 3.3, 5.2], "RPBE": [0.78, 0.78, 8.3, 9.7, 10.6], "log10_prefactor": 16.5}]}, {"dose": "H2O", "sum": "MoCpN(CO)* + 4 H2O(g) + O* → Mo(s) + 6 CO(g) + 13/2 H2(g) + N*", "steps": [{"step": "MoCpN(CO)* → MoCpN* + CO*", "rev-vdW-DF2": [0.7, 0.82, 4.5, 6.0, 7.1], "r²SCAN+rVV10": [0.72, 0.92, 3.4, 5.2, 6.4], "optB88-vdW": [0.74, 0.75, 5.2, 6.7, 7.7], "RPBE": [0.97, 0.97, 4.1, 5.8, 7.0], "bonds_at_the_saddle": "Mo–C 2.83 Å", "log10_prefactor": 13.2}, {"step": "MoCpN* → Mo(Cp)* + N*", "rev-vdW-DF2": [0.36, 0.99, 2.7, 4.6, 5.8], "r²SCAN+rVV10": [0.37, 1.02, 2.4, 4.3, 5.6], "optB88-vdW": [0.39, 0.96, 3.0, 4.8, 6.1], "RPBE": [0.41, 0.93, 3.3, 5.1, 6.3], "bonds_at_the_saddle": "Mo–N 3.02 Å", "log10_prefactor": 13.3}, {"step": "Mo(Cp)* → Mo* + (Cp)*", "rev-vdW-DF2": [-0.03, 0.15, 11.0, 11.3, 11.5], "r²SCAN+rVV10": [-0.05, 0.18, 10.7, 11.1, 11.3], "optB88-vdW": [-0.07, 0.11, 11.4, 11.7, 11.9], "RPBE": [-0.12, 0.11, 11.4, 11.6, 11.8], "bonds_at_the_saddle": "Mo–C 3.27 Å", "log10_prefactor": 12.6}, {"step": "(Cp)* → CHCHCHCHCH*", "rev-vdW-DF2": [-0.53, 0.63, 6.7, 7.8, 8.6], "r²SCAN+rVV10": [-0.61, 0.65, 6.6, 7.7, 8.5], "optB88-vdW": [-0.52, 0.66, 6.4, 7.6, 8.4], "RPBE": [-0.46, 0.69, 6.2, 7.4, 8.2], "bonds_at_the_saddle": "C–C 2.00 Å", "log10_prefactor": 13.4}, {"step": "CHCHCHCHCH* → CHCHCCHCH* + H*", "rev-vdW-DF2": [-0.44, 0.43, 10.5, 11.0, 11.4], "r²SCAN+rVV10": [-0.53, 0.4, 10.7, 11.2, 11.6], "optB88-vdW": [-0.42, 0.48, 9.9, 10.5, 11.0], "RPBE": [-0.38, 0.49, 9.8, 10.5, 10.9], "bonds_at_the_saddle": "C–H 1.54 Å", "log10_prefactor": 14.8}, {"step": "CHCHCCHCH* → CHCHC* + C2H2*", "rev-vdW-DF2": [-0.74, 0.59, 7.0, 8.1, 8.9], "r²SCAN+rVV10": [-0.89, 0.61, 6.8, 7.9, 8.7], "optB88-vdW": [-0.68, 0.65, 6.4, 7.6, 8.4], "RPBE": [-0.75, 0.61, 6.9, 8.0, 8.8], "bonds_at_the_saddle": "C–C 1.98 Å", "log10_prefactor": 13.3}, {"step": "CHCHC* → CHC* + CH*", "rev-vdW-DF2": [-0.91, 0.38, 9.2, 9.9, 10.3], "r²SCAN+rVV10": [-1.03, 0.37, 9.4, 10.0, 10.4], "optB88-vdW": [-0.91, 0.4, 9.0, 9.7, 10.2], "RPBE": [-0.94, 0.39, 9.2, 9.8, 10.3], "bonds_at_the_saddle": "C–C 1.86 Å", "log10_prefactor": 13.2}, {"step": "C2H2* → CHC* + H*", "rev-vdW-DF2": [-0.03, 1.07, 3.5, 5.3, 6.5], "r²SCAN+rVV10": [-0.08, 1.12, 3.0, 4.8, 6.1], "optB88-vdW": [-0.01, 1.1, 3.2, 5.0, 6.3], "RPBE": [0.01, 1.12, 3.0, 4.9, 6.2], "bonds_at_the_saddle": "C–H 1.69 Å", "log10_prefactor": 14.7}, {"step": "H2O(g) → H2O*", "times": "4", "rev-vdW-DF2": [-0.68, 0.0, 5.3, 5.2, 5.2], "r²SCAN+rVV10": [-0.79, 0.0, 5.3, 5.2, 5.2], "optB88-vdW": [-0.69, 0.0, 5.3, 5.2, 5.2], "RPBE": [-0.29, 0.0, 5.3, 5.2, 5.2]}, {"step": "CHC* → C2* + H*", "times": "2", "rev-vdW-DF2": [-0.15, 1.0, 3.8, 5.5, 6.6], "r²SCAN+rVV10": [-0.21, 1.02, 3.6, 5.3, 6.5], "optB88-vdW": [-0.14, 1.05, 3.3, 5.1, 6.3], "RPBE": [-0.1, 1.05, 3.3, 5.0, 6.3], "bonds_at_the_saddle": "C–H 1.39 Å", "log10_prefactor": 14.3}, {"step": "H2O* → OH* + H*", "times": "4", "rev-vdW-DF2": [-1.43, 0.37, 9.9, 10.3, 10.5], "r²SCAN+rVV10": [-1.58, 0.37, 9.9, 10.3, 10.5], "optB88-vdW": [-1.45, 0.4, 9.5, 10.0, 10.3], "RPBE": [-1.17, 0.54, 8.1, 8.8, 9.3], "bonds_at_the_saddle": "O–H 1.19 Å", "log10_prefactor": 13.5}, {"step": "CH* → C* + H*", "rev-vdW-DF2": [-0.01, 1.11, 2.3, 4.2, 5.5], "r²SCAN+rVV10": [-0.03, 1.18, 1.5, 3.5, 4.9], "optB88-vdW": [0.04, 1.17, 1.6, 3.6, 5.0], "RPBE": [0.16, 1.24, 0.9, 3.0, 4.5], "bonds_at_the_saddle": "C–H 1.53 Å", "log10_prefactor": 13.9}, {"step": "OH* → H* + O*", "times": "4", "rev-vdW-DF2": [-1.12, 0.65, 8.0, 8.9, 9.6], "r²SCAN+rVV10": [-1.17, 0.69, 7.6, 8.6, 9.3], "optB88-vdW": [-1.12, 0.7, 7.4, 8.5, 9.2], "RPBE": [-1.11, 0.64, 8.1, 9.0, 9.7], "bonds_at_the_saddle": "O–H 1.16 Å", "log10_prefactor": 14.6}, {"step": "C2* + O* → CCO*", "times": "2", "rev-vdW-DF2": [2.17, 2.7, -15.2, -10.2, -6.7], "r²SCAN+rVV10": [2.36, 2.87, -17.0, -11.7, -8.0], "optB88-vdW": [2.22, 2.74, -15.7, -10.6, -7.0], "RPBE": [1.98, 2.7, -15.2, -10.2, -6.7], "bonds_at_the_saddle": "C–O 1.58 Å", "log10_prefactor": 13.5}, {"step": "CCO* → CO* + C*", "times": "2", "rev-vdW-DF2": [-0.3, 0.84, 4.9, 6.4, 7.5], "r²SCAN+rVV10": [-0.37, 0.89, 4.4, 6.1, 7.2], "optB88-vdW": [-0.3, 0.79, 5.4, 6.9, 7.9], "RPBE": [-0.23, 0.64, 7.0, 8.2, 9.1], "bonds_at_the_saddle": "C–C 1.78 Å", "log10_prefactor": 13.9}, {"step": "C* + O* → CO*", "times": "3", "rev-vdW-DF2": [1.73, 2.56, -13.8, -9.0, -5.7], "r²SCAN+rVV10": [1.88, 2.79, -16.1, -11.0, -7.4], "optB88-vdW": [1.71, 2.54, -13.5, -8.8, -5.5], "RPBE": [1.4, 2.42, -12.3, -7.8, -4.7], "bonds_at_the_saddle": "C–O 1.88 Å", "log10_prefactor": 13.5}, {"step": "CO* → CO(g)", "times": "6", "values": "as above"}, {"step": "2 H* → H2*, with no saddle by assumption", "times": "13/2", "note": "Many starts of H2* fell apart as they relaxed on the learned potential PET-MAD, so the simulation lets it split and rejoin with no saddle, beside any path that has one. DFT didn't test that.", "reaction_energy_eV": {"rev-vdW-DF2": 1.01, "r²SCAN+rVV10": 1.13, "optB88-vdW": 0.99, "RPBE": 0.95}}, {"step": "H2* → H2(g)", "times": "13/2", "rev-vdW-DF2": [0.4, 0.4, 10.5, 11.1, 11.6], "r²SCAN+rVV10": [0.49, 0.49, 9.5, 10.3, 10.9], "optB88-vdW": [0.35, 0.35, 11.0, 11.6, 11.9], "RPBE": [0.21, 0.21, 12.6, 12.8, 13.0], "log10_prefactor": 14.7}, {"step": "Mo* → Mo(s)", "reaction_energy_eV": {"rev-vdW-DF2": -1.12, "r²SCAN+rVV10": -1.18, "optB88-vdW": -1.03, "RPBE": -0.99}}]}]}, "competing_reactions": {"fastest_steps_of_each_reactant_and_ligand": {"MoCp(CO)2(NO)*": [{"step": "MoCp(CO)2(NO)* → MoCpN(CO)2* + O*, with no saddle by assumption", "values": "as above"}, {"step": "MoCp(CO)2(NO)* → MoCp(CO)(NO)* + CO*", "rev-vdW-DF2": [-0.04, 0.55, 7.5, 8.5, 9.2], "r²SCAN+rVV10": [-0.13, 0.54, 7.6, 8.6, 9.3], "optB88-vdW": [-0.08, 0.53, 7.6, 8.6, 9.3], "RPBE": [-0.17, 0.59, 7.0, 8.1, 8.9], "bonds_at_the_saddle": "Mo–C 2.58 Å", "log10_prefactor": 13.3}, {"step": "MoCp(CO)2(NO)* → MoCp(CO)2* + NO*", "rev-vdW-DF2": [-0.37, 0.52, 7.4, 8.3, 9.0], "r²SCAN+rVV10": [-0.49, 0.51, 7.4, 8.4, 9.0], "optB88-vdW": [-0.37, 0.53, 7.2, 8.2, 8.9], "RPBE": [-0.38, 0.55, 7.0, 8.0, 8.7], "bonds_at_the_saddle": "Mo–O 2.92 Å", "log10_prefactor": 12.8}, {"step": "MoCp(CO)2(NO)* → MoCp(CO)2(NO)(g)", "rev-vdW-DF2": [6.14, 6.14, -44.8, -33.3, -25.3], "r²SCAN+rVV10": [6.77, 6.77, -51.5, -38.9, -30.0], "optB88-vdW": [5.96, 5.96, -42.8, -31.7, -23.9], "RPBE": [3.51, 3.51, -16.7, -10.2, -5.6], "log10_prefactor": 20.7}], "H2O*": [{"step": "H2O* + O* → 2 OH*", "rev-vdW-DF2": [-0.32, 0.23, 10.3, 10.5, 10.6], "r²SCAN+rVV10": [-0.41, 0.2, 10.6, 10.8, 10.9], "optB88-vdW": [-0.34, 0.25, 10.1, 10.3, 10.5], "RPBE": [-0.06, 0.45, 7.9, 8.5, 9.0], "bonds_at_the_saddle": "O–H 1.19 Å, H–O 1.23 Å", "log10_prefactor": 12.5}, {"step": "H2O* → OH* + H*", "values": "as above"}, {"step": "H2O* → H2O(g)", "rev-vdW-DF2": [0.68, 0.68, 8.4, 9.4, 10.2], "r²SCAN+rVV10": [0.79, 0.79, 7.2, 8.5, 9.3], "optB88-vdW": [0.69, 0.69, 8.3, 9.4, 10.1], "RPBE": [0.29, 0.29, 12.5, 12.9, 13.1], "log10_prefactor": 15.4}], "(Cp)*": [{"step": "(Cp)* → CHCHCHCHCH*", "values": "as above"}, {"step": "(Cp)* → cyclo[CCHCHCHCH]* + H*", "rev-vdW-DF2": [-0.31, 0.75, 6.2, 7.3, 8.2], "r²SCAN+rVV10": [-0.41, 0.75, 6.2, 7.4, 8.2], "optB88-vdW": [-0.29, 0.8, 5.7, 6.9, 7.8], "RPBE": [-0.27, 0.78, 5.9, 7.1, 8.0], "bonds_at_the_saddle": "C–H 1.51 Å", "log10_prefactor": 14.0}], "CO*": [{"step": "CO* → C* + O*", "rev-vdW-DF2": [-1.73, 0.83, 3.9, 5.4, 6.4], "r²SCAN+rVV10": [-1.88, 0.9, 3.1, 4.7, 5.8], "optB88-vdW": [-1.71, 0.82, 4.0, 5.4, 6.4], "RPBE": [-1.4, 1.03, 1.8, 3.6, 4.9], "bonds_at_the_saddle": "C–O 1.88 Å", "log10_prefactor": 12.7}, {"step": "CO* → CO(g)", "values": "as above"}], "NO*": [{"step": "NO* → N* + O*", "note": "Its lowest proposed path had no saddle. Any further barrier is the height of a pose on that path over the lowest one.", "rev-vdW-DF2": [-3.16, 0.0, 13.0, 13.1, 13.1], "r²SCAN+rVV10": [-3.37, 0.0, 13.0, 13.1, 13.1], "optB88-vdW": [-3.22, 0.0, 13.0, 13.1, 13.1], "RPBE": [-3.12, 0.0, 13.0, 13.1, 13.1], "log10_prefactor": 13.1}, {"step": "NO* → NO(g)", "rev-vdW-DF2": [3.82, 3.82, -23.5, -16.5, -11.5], "r²SCAN+rVV10": [3.96, 3.96, -24.9, -17.7, -12.6], "optB88-vdW": [3.8, 3.8, -23.2, -16.2, -11.4], "RPBE": [2.97, 2.97, -14.3, -8.9, -5.1], "log10_prefactor": 17.2}]}, "the_precursor_alone": {"about": "One dose and purge of the precursor on the clean face at 400 °C, in rev-vdW-DF2's simulation.", "gases_given_off_less_taken_up_per_nm2": {"MoCp(CO)2(NO)(g)": -2.1, "CO(g)": 1.9, "H2(g)": 0.34, "N2(g)": 0.014, "HCN(g)": 0.0063}, "left_on_each_nm2": {"O*": 2.4, "MoCpN(CO)*": 1.9, "C2*": 0.4, "C*": 0.21, "N*": 0.11}, "one_of_its_routes": "MoCp(CO)2(NO)(g) → MoCpN(CO)* + CO(g) + O*", "steps": [{"step": "MoCp(CO)2(NO)(g) → MoCp(CO)2(NO)*", "values": "as above"}, {"step": "MoCp(CO)2(NO)* → MoCpN(CO)2* + O*, with no saddle by assumption", "values": "as above"}, {"step": "MoCpN(CO)2* → MoCpN(CO)* + CO*", "values": "as above"}, {"step": "CO* → CO(g)", "values": "as above"}]}, "by_thermodynamics": {"about": "Each reactant's most favourable overall reaction by itself or with the film, whatever its rate, among the calculated solids and this network's gases, by rev-vdW-DF2's free energy at 300 °C.", "MoCp(CO)2(NO)": {"reaction": "33/2 Mo(s) + MoCp(CO)2(NO)(g) → 7 Mo2C(s) + Mo2N(s) + 3/2 MoO2(s) + 5/2 H2(g)", "electronic energy, and free energy at 200, 300 and 400 °C with each gas at 1 bar, in eV": {"rev-vdW-DF2": [-10.91, -11.78, -11.79, -11.84], "r²SCAN+rVV10": [-10.81, -11.68, -11.7, -11.74], "optB88-vdW": [-10.86, -11.73, -11.75, -11.79], "RPBE": [-6.62, -7.49, -7.5, -7.54]}, "agreement": "The functionals agree on the sign at 300 °C, where they differ by up to 4.29 eV, or 40% of its mean size."}, "H2O": {"reaction": "1/2 Mo(s) + H2O(g) → 1/2 MoO2(s) + H2(g)", "electronic energy, and free energy at 200, 300 and 400 °C with each gas at 1 bar, in eV": {"rev-vdW-DF2": [-0.71, -0.67, -0.63, -0.59], "r²SCAN+rVV10": [-0.76, -0.72, -0.67, -0.63], "optB88-vdW": [-0.9, -0.86, -0.81, -0.77], "RPBE": [-0.23, -0.19, -0.15, -0.11]}, "agreement": "The functionals agree on the sign at 300 °C, where they differ by up to 0.66 eV, or 117% of its mean size."}}, "decomposition_in_the_gas": {"method": "Single points in Gaussian bases in our DFT code, on PBE0-D3(BJ) structures, for the single steps that a search with the learned potential OrbMol-v2 found likeliest. Saddles have transition-state theory's rates, and bonds that break without one a ceiling, from rejoining at every collision. The rates are for 10 Pa of the vapour in 100 Pa of N2, and are forward ones alone, so less is lost where the products rejoin. Surfaces, chains and routes of several steps aren't counted, and can be far faster. Against 5 measured rates of silanes' and aluminium alkyls' eliminations at high pressure, the rates were off by a mean factor of 18.1 in ωB97M-V, 19.8 in PBE0-D3(BJ) and 86.0 in r²SCAN-D4. As free-energy barriers, in ωB97M-V, 8 differences between them of over 0.2 eV (0.68 on average) were 29% off, and 100% had the right sign. So ωB97M-V missed our pass mark (tenfold, with differences under 50% off and 85% right in sign). No transition metal's rate was checked, nor the slowing at low pressure. These rates aren't in the simulation.", "MoCp(CO)2(NO)": {"fastest_at_400_°C": "MoCp(CO)2(NO) → MoCp(CO)(NO) + CO", "log10 of a ceiling on the calculated channels' forward rate per second at 200, 300 and 400 °C": {"ωB97M-V": [-3.8, 0.0, 2.7], "PBE0-D3(BJ)": [-7.1, -2.7, 0.4], "r²SCAN-D4": [-8.1, -3.5, -0.3], "ωB97M(2)": [-5.1, -1.0, 1.8], "CCSD(T)": [-4.5, -0.5, 2.2]}}, "H2O": {"fastest_at_400_°C": "H2O → OH + H", "log10 of a ceiling on the calculated channels' forward rate per second at 200, 300 and 400 °C": {"ωB97M-V": [-45.4, -36.0, -29.4], "PBE0-D3(BJ)": [-44.1, -35.0, -28.5], "r²SCAN-D4": [-44.1, -34.9, -28.5], "ωB97M(2)": [-45.7, -36.3, -29.6], "CCSD(T)": [-45.7, -36.3, -29.6]}}}}, "simulated_growth": {"about": "Simulated every 25 °C. Growth is the metal's atoms a nm² in the last cycle, and counts from 0.15. It's unlimited, as in chemical vapour deposition, if it's over 30 or if a dose of the precursor by itself still deposits over a quarter as much after 200 to 1,900 s of it, on the shared steps, which lack any traps or routes that this cycle's add. That deposit may then still be changing, by tenfold or more. What one reactant deposits otherwise is named at about that share, and etching is a net loss of the metal. Such rates assume an endless supply of gas. Self-limited growth needn't be saturated, since the cycle may clear the residues that stop a reactant by itself. A window is where growth is self-limited, the metal's share of the deposit is within 9 at.% of the film's, the precursor doesn't go on depositing with its residues, and no foreign solid is named. One is named only if it's favoured at the end of every dose (in unlimited growth, of the precursor's), among the elements and the incomplete set of compounds, nearly all binary, that were calculated. The face also has to hold over one atom a nm² of each of its foreign elements, even if only in whole ligands, so a solid may be favoured within a window too. Of several, the one that gains most for each of its atoms is named, though another may be more stable. Wherever growth passed those tests as self-limited, up to five cycles were also run with the precursor's dose 100 times as long, and likewise with that of any co-reactant with Al or Zn. The precursor's part of a deposit is its metal, and that co-reactant's is all the rest. Unless that part was then under 4.5 atoms a nm², or under 7.5 times the usual growth, whole runs followed with the dose 10 and 100 times as long, and one that swings gives its mean. A rise from one length to the next is steep if each usual dose's length adds over 0.15 atoms a nm², and over a quarter of the usual growth. Growth doesn't count as self-limited where that part passes 45 atoms a nm² (80 for the precursor on a metal, with a co-reactant of Si or B, or with one of Al or Zn where the precursor alone deposits under 0.15) with or after a steep rise, even if it then levels off. Where the hundredfold dose gave under 45, but over 13.5 and over 22.5 times the usual growth, a dose 1,000 times as long was run too, which counts only if its own rise is steep. All those runs start from the clean face, which a longer dose can poison sooner, so a rise can be missed. The amounts are given up to 400 °C, and not for the further runs. All four functionals put every checked deposition from a halide, a carbonyl or RuO4 too far uphill, by about half of its enthalpy's mean size, so a lack of growth, or etching, may be false even where they agree.", "doubt": "The precursor's carbon has no sink in the model's main runs, so any that stays shuts the face, and limits the growth by assumption. A lack of deposition by the precursor alone, or a window's upper end, is therefore no sign that it's stable. In the other limit, if its carbon can also become graphite with no barrier, which may be too easy, the precursor alone first goes on depositing at 575 °C in rev-vdW-DF2. Only bare C atoms and chains become graphite, so any other fragments can jam the face, and delay that by over 100 K. Near or below the simulated amounts of O*, DFT's layers rebuild the face or react, so their saturation is unsure, and a real face may go on reacting.", "rev-vdW-DF2": {"outcomes": {"50 to 200 °C": "no growth of Mo, with solid C favoured", "225 to 350 °C": "no growth of Mo, with solid MoO2 favoured", "375 to 400 °C": "self-limited growth, with solid MoC favoured", "425 °C": "self-limited growth, with solid Mo2C favoured", "450 to 650 °C": "self-limited growth"}, "°C": [100, 150, 200, 250, 300, 350, 400], "Mo in a cycle": [0, 0, 0, 0, 0, 0, 1.5], "Mo from the precursor alone, with no sink for its carbon": [0, 0, 0, 0, 0, 0, 0], "Mo from the precursor alone, if its residues can form solids, and its carbon graphite, with no barrier": [0, 0, 0, 0, 0, 0, 0], "C left in broken ligands by its first dose": [0, 0, 0, 0, 0.03, 0.19, 1.0], "at_350_°C_where_the_cycles_give_no_growth": {"left_on_each_nm2": {"O*": 14, "MoCpN(CO)*": 2.5, "N*": 0.17}, "most_limiting_step": "MoCpN(CO)* → MoCpN* + CO*, in the dose and purge of H2O. Its barrier on the bare face is 0.82 eV. Made ten times faster both ways, it raises the growth a few cycles later from 0.0014 to 0.18, the most of 2 tried that pile up no residue. Over the last 20 of 200 more cycles the mean growth is 0.28 with that haste, and 0.0014 without."}}, "r²SCAN+rVV10": {"outcomes": {"50 to 150 °C": "no growth of Mo, with solid C favoured", "175 to 375 °C": "no growth of Mo, with solid MoO2 favoured", "400 to 425 °C": "self-limited growth, with solid MoC favoured", "450 to 500 °C": "self-limited growth, with solid MoO2 favoured", "525 to 650 °C": "self-limited growth"}, "°C": [100, 150, 200, 250, 300, 350, 400], "Mo in a cycle": [0, 0, 0, 0, 0, 0, 0.5], "Mo from the precursor alone, with no sink for its carbon": [0, 0, 0, 0, 0, 0, 0], "Mo from the precursor alone, if its residues can form solids, and its carbon graphite, with no barrier": [0, 0, 0, 0, 0, 0, 0], "C left in broken ligands by its first dose": [0, 0, 0, 0, 0.0051, 0.04, 0.24], "at_375_°C_where_the_cycles_give_no_growth": {"left_on_each_nm2": {"O*": 14, "MoCpN(CO)*": 2.6, "N*": 0.099}}}, "optB88-vdW": {"outcomes": {"50 to 175 °C": "no growth of Mo, with solid C favoured", "200 to 325 °C": "no growth of Mo, with solid MoO2 favoured", "350 °C": "self-limited growth, with solid C favoured", "375 to 400 °C": "self-limited growth, with solid MoC favoured", "425 °C": "self-limited growth, with solid Mo2C favoured", "450 °C": "self-limited growth, with solid MoO2 favoured", "475 to 650 °C": "self-limited growth"}, "°C": [100, 150, 200, 250, 300, 350, 400], "Mo in a cycle": [0, 0, 0, 0, 0, 0.27, 1.4], "Mo from the precursor alone, with no sink for its carbon": [0, 0, 0, 0, 0, 0, 0], "Mo from the precursor alone, if its residues can form solids, and its carbon graphite, with no barrier": [0, 0, 0, 0, 0, 0, 0], "C left in broken ligands by its first dose": [0, 0, 0, 0, 0.039, 0.21, 0.89], "at_325_°C_where_the_cycles_give_no_growth": {"left_on_each_nm2": {"O*": 14, "MoCpN(CO)*": 2.6, "N*": 0.081}, "most_limiting_step": "MoCp(CO)2(NO)* → MoCp(CO)2(NO)(g), in the dose and purge of H2O. Its barrier on the bare face is 5.96 eV. Made ten times faster both ways, it raises the growth a few cycles later from 0.00022 to 0.00037, the most of 25 tried that pile up no residue. Over the last 20 of 200 more cycles the mean growth is 0.00039 with that haste, and 0.00022 without."}}, "RPBE": {"outcomes": {"50 °C": "no growth of Mo, with solid MoC favoured", "75 to 325 °C": "no growth of Mo, with solid C favoured", "350 °C": "no growth of Mo, with solid Mo4O11 favoured", "375 °C": "no growth of Mo, with solid C favoured", "400 to 425 °C": "self-limited growth, with solid C favoured", "450 to 500 °C": "self-limited growth, with solid Mo2C favoured", "525 to 650 °C": "self-limited growth"}, "°C": [100, 150, 200, 250, 300, 350, 400], "Mo in a cycle": [0, 0, 0, 0, 0, 0, 0.15], "Mo from the precursor alone, with no sink for its carbon": [0, 0, 0, 0, 0, 0, 0], "Mo from the precursor alone, if its residues can form solids, and its carbon graphite, with no barrier": [0, 0, 0, 0, 0, 0, 0], "earlier_cycles_that_did_grow_where_the_last_doesn't,_if_ten_or_more": {"375 °C": 10}, "C left in broken ligands by its first dose": [0, 0, 0, 0.0097, 0.096, 0.54, 2.1], "at_375_°C_where_the_cycles_give_no_growth": {"left_on_each_nm2": {"O*": 14, "C2*": 6.3, "C*": 0.58, "N*": 0.13}, "most_limiting_step": "C2* + O* → CCO*, in the dose and purge of H2O. Its barrier on the bare face is 2.70 eV. Made ten times faster both ways, it raises the growth a few cycles later from 0.055 to 0.15, the most of 35 tried that pile up no residue. Over the last 20 of 200 more cycles the mean growth is 0.15 with that haste, and 0.055 without."}}, "rev-vdW-DF2, if every adsorbate crowds every other": {"50 to 325 °C": "no growth of Mo, with solid C favoured", "350 to 650 °C": "no growth of Mo, with solid MoO2 favoured"}}, "one_simulated_cycle": {"about": "Cycle 10 of rev-vdW-DF2's simulation at 400 °C, on each nm². Only the largest amounts are given.", "doses": [{"dose": "MoCp(CO)2(NO)", "gases_given_off_less_taken_up": {"CO(g)": 2.6, "MoCp(CO)2(NO)(g)": -1.5, "N2(g)": 0.71, "CO2(g)": 0.14, "HCN(g)": 0.024}, "left_after_its_purge": {"O*": 14, "C2*": 2.6, "MoCpN(CO)*": 1.4, "C*": 0.54, "N*": 0.39}}, {"dose": "H2O", "gases_given_off_less_taken_up": {"H2(g)": 9.8, "CO(g)": 7.2, "H2O(g)": -6.2, "CO2(g)": 0.26, "HCN(g)": 0.0077}, "left_after_its_purge": {"O*": 14, "C2*": 3.0, "N*": 1.8, "C*": 1.1}}]}, "simulated_window_up_to_400_°C": {"rev-vdW-DF2": "none", "r²SCAN+rVV10": "none", "optB88-vdW": "none", "RPBE": "none", "agreement": "No functional has one.", "rev-vdW-DF2, if every adsorbate crowds every other": "none", "self-limited growth, without the window's other conditions": {"rev-vdW-DF2": "375 to 400 °C", "r²SCAN+rVV10": "400 °C", "optB88-vdW": "350 to 400 °C", "RPBE": "400 °C"}}}